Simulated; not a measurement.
{"formula": "RuAgSb6", "space_group": "C2/m", "property": "orbital make-up of the electronic states", "method": {"name": "r²SCAN+rVV10, with Löwdin's projections of the states", "program": "our DFT code", "known_error": "In our tests on 61 crystals, our DFT code and VASP agreed within 0.05 eV on a centre and 1 point on a share nine times in ten, but another choice of orbitals often changes a share by 10 to 60% of itself, and typically moves a centre by 0.1 eV, or by 0.3 for an early metal's d and 0.7 for a metal's p."}, "notes": ["Our DFT code projects the states on free atoms' orbitals, made orthogonal by Löwdin's method, and our own script averages over energy, so counts and shares are approximate.", "A shell's centre is the mean energy of the middle 80% of its filled states, over all its element's atoms, and its marks are the means around their 10% and 90% points. Its count includes its share of the bonds, so a formally empty shell has one too.", "Energies are from the Fermi level, and states are counted down to −12 eV, or −17 for Sb 5s and Sb 5p. A shell may have gaps between its marks, so its centre is a mean and needn't be a level. Weight in a distant band can pull a mark far out, and the centre too.", "Densities of states are of both spins, and are converged to about 5%, except beside narrow peaks and in dips. Those at the Fermi level are averaged over about 0.1 eV, so beside a steep edge they take in its tail.", "The rest of the states lies in shells that aren't named, such as most elements' outer s, or in no orbital, as between the atoms. Most metals' empty p shells aren't projected on, so their neighbours' counts and shares take in part of that weight.", "These states are calculated without spin–orbit coupling, which would split Sb 5p."], "structure": {"cell": {"a": 13.325, "b": 9.392, "c": 9.479, "beta": 134.18}, "sites": [["Ru", "4e", 0.25, 0.25, 0], ["Ag", "4f", 0.25, 0.25, 0.5], ["Sb", "4i", 0.1399, 0, 0.2913], ["Sb", "4i", 0.1694, 0, 0.0173], ["Sb", "8j", 0.0105, 0.3467, 0.856], ["Sb", "8j", 0.1508, 0.1562, 0.6631]], "relaxed_in": "r²SCAN+rVV10", "starting_structure": "a calculated one from the Alexandria database"}, "values": {"filled_shells": {"Ru 4d": {"electrons_per_atom": 7.6, "centre_eV": -2.48, "lower_mark_eV": -4.9, "upper_mark_eV": -1.1}, "Ag 4d": {"electrons_per_atom": 9.7, "centre_eV": -5.77, "lower_mark_eV": -6.5, "upper_mark_eV": -4.7}, "Sb 5s": {"electrons_per_atom": 1.7, "centre_eV": -9.53, "lower_mark_eV": -11.8, "upper_mark_eV": -4.9}, "Sb 5p": {"electrons_per_atom": 3.3, "centre_eV": -3.26, "lower_mark_eV": -7.3, "upper_mark_eV": -1.1}}, "states_at_the_fermi_level_per_eV_per_atom": 0.44, "mean_states_per_eV_per_atom_in_ranges_from_the_fermi_level": {"−1.5 to 0 eV": 0.49, "−0.3 to 0 eV": 0.34, "0 to 0.3 eV": 0.36, "0 to 1.5 eV": 0.41}, "shares_at_the_fermi_level_percent": {"Sb 5p": 62, "Ru 4d": 18, "Sb 5s": 10, "Ag 4d": 6, "the rest": 4}, "states_at_the_fermi_level_per_eV_per_atom_of_its_element": {"Ru 4d": 0.63, "Ag 4d": 0.21, "Sb 5s": 0.059, "Sb 5p": 0.36}}, "ground_state": {"method": "r²SCAN+rVV10", "program": "our DFT code", "energy_above_hull_meV_per_atom": 73, "magnetic_order": "none"}, "notes_on_the_results": {"notes": ["Within 1.5 eV of the Fermi level the density of states, per eV and atom and averaged over about 0.1 eV, is highest (0.94) at the lower end of that range. Within 1.5 eV of the Fermi level it is lowest (0.094) at −0.45 eV."]}, "run_times": {"this_property": ["Our DFT code, r²SCAN+rVV10 single point with density of states (16 atoms, 6×6×6 k-mesh, 10×10×10 k-mesh for the density of states): 98 s on 16 vCPUs (AMD EPYC)."]}}